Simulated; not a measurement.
{"formula": "MgHf2Rh4Sn", "space_group": "R-3m", "property": "plasma frequency and Fermi velocity", "method": {"name": "r²SCAN", "program": "The DFT code and BoltzTraP2 26.3.1", "known_error": "In our tests on 28 metals, its plasma frequencies missed the measured ones by 13% in the median and were mostly too high, most of all in the magnets Fe and FeSn, at 1.7 and 2.6 times the measured."}, "notes": ["BoltzTraP2 interpolated the bands from 169 irreducible k-points. The sums over the Fermi surface are at 300 K, without spin–orbit coupling. The plasma frequency is Drude's, unscreened. All electrons are taken to have one mean free path λ, which isn't calculated. Correlations that make electrons heavier are left out.", "These are the figures of the magnetic order that is given, and can change much with that order."], "caution": "The crystal's structure or ground state is in some doubt; see the notes after the results.", "values": {"plasma_frequency_eV": 3.74, "rms_fermi_velocity_1e5_m_per_s": 3.85, "resistivity_times_mean_free_path_1e-16_ohm_m2": 14.9, "lowest_plasma_frequency_eV": 3.74, "highest_plasma_frequency_eV": 3.75, "resistivity_times_mean_free_path_along_best_axis_1e-16_ohm_m2": 14.8, "resistivity_times_mean_free_path_along_worst_axis_1e-16_ohm_m2": 15.0, "spin_polarisation_of_current_percent": 18}, "structure": {"cell": {"a": 4.519, "c": 22.198}, "sites": [["Mg", "3a", 0, 0, 0], ["Hf", "6c", 0, 0, 0.2517], ["Rh", "6c", 0, 0, 0.1238], ["Rh", "6c", 0, 0, 0.3741], ["Sn", "3b", 0, 0, 0.5]], "relaxed_in": "r²SCAN", "starting_structure": "a calculated one from the Alexandria database"}, "ground_state": {"method": "r²SCAN", "program": "dft", "energy_above_hull_meV_per_atom": 22, "magnetic_order": "ferromagnetic", "kind_of_order_is_decided_in_this_method": false}, "notes_on_the_results": {"notes": ["The plasma frequency is 3.74 eV in the ab plane and 3.75 along c, with a root mean square of 3.74.", "The resistivity times λ is 14.8 × 10⁻¹⁶ Ω m² in the ab plane and 15.0 along c, with a harmonic mean of 14.9.", "The mean plasma frequency is 2.87 eV for the majority spin and 2.40 eV for the minority spin, which add in squares. In these sums the two spins have 0.28 and 0.32 states per eV and atom, with root-mean-square velocities of 4.33 and 3.37 × 10⁵ m/s. With one relaxation time, the current's spin polarisation is 18%, in favour of the majority spin.", "The remaining notes are on the crystal's structure and ground state.", "The magnetic order is undecided, since the lowest states are too close to rank with confidence. DFT often gives a metal weak moments that the real one lacks, so this one's may not be real.", "The moments vanish in a run with spin–orbit coupling, so the magnetic order that is given may exist only without it."]}, "run_times": {"this_property": ["r²SCAN single point with band energies, 3 runs (8 atoms, 864 k-points, spin-polarised): from 17 s (bands at 58 k-points) to 33 s (bands at 320 k-points) on 16 vCPUs (AMD EPYC), summing to 69 s.", "BoltzTraP2, band interpolation and Boltzmann transport, 2 runs (8 atoms, 8 bands): 4 s (58 irreducible k-points) and 4 s (169 irreducible k-points) on 4 vCPUs (AMD EPYC).", "Together these used 19 vCPU-minutes."]}}